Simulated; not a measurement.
{"formula": "Sc3Te2Se2", "space_group": "C2/m", "property": "electric field gradients and quadrupole couplings", "method": {"name": "r²SCAN+rVV10", "program": "dft", "known_error": "In our tests on 74 crystals, 83 quadrupole couplings of various elements lay typically 10% from the measured ones, and within 25% four times in five, though small ones can be far off."}, "notes": ["The gradients are for atoms at rest. Vzz is the tensor's principal value of largest size. A coupling is the size of eQVzz/h, for the isotope's tabulated quadrupole moment Q (Stone, IAEA, INDC(NDS)-0833, 2021). A site's number counts its element's sites in the structure's order.", "Spin–orbit coupling is left out, which can move the gradients at and beside Te. In our tests it moved some heavy elements' by next to nothing, and Bi's in Bi₂Se₃ by over half."], "caution": "Some of these results are doubtful; see the notes after them.", "values": {"sites": {"Sc1": {"Vzz_1e21_V_per_m2": -2.22, "asymmetry": 0.03, "Vzz_axis": "towards a neighbouring Se", "isotope": "45Sc", "quadrupole_coupling_size_MHz": 11.8, "highest_NQR_line_MHz": 2.52}, "Sc2": {"Vzz_1e21_V_per_m2": -0.84, "asymmetry": 0.81, "Vzz_axis": "along its bonds to Se and Te", "isotope": "45Sc", "quadrupole_coupling_size_MHz": 4.48, "highest_NQR_line_MHz": 0.893}, "Te": {"Vzz_1e21_V_per_m2": -5.09, "asymmetry": 0.16}, "Se": {"Vzz_1e21_V_per_m2": 0.94, "asymmetry": 0.98}}}, "structure": {"cell": {"a": 13.585, "b": 4.021, "c": 6.792, "beta": 104.92}, "sites": [["Sc", "2a", 0, 0, 0], ["Sc", "4i", 0.2535, 0, 0.739], ["Te", "4i", 0.3851, 0, 0.1595], ["Se", "4i", 0.1361, 0, 0.359]], "relaxed_in": "r²SCAN+rVV10", "starting_structure": "a calculated one from the Alexandria database"}, "ground_state": {"method": "r²SCAN+rVV10", "program": "dft", "energy_above_hull_meV_per_atom": 24, "magnetic_order": "none"}, "notes_on_the_results": {"notes": ["At Te and Se, a coarser mesh of k-points may change the gradient by up to a quarter, or by 0.04 × 10²¹ V/m² where it is small.", "Where the asymmetry is near 1, Vzz's sign and axis say little.", "The remaining notes are on the crystal's structure and ground state.", "Another structure of this formula, one from Alexandria in space group C2/m too but with its atoms arranged differently, lies 8 meV per atom below the crystal."]}, "run_times": {"this_property": ["r²SCAN+rVV10 single point with electric field gradients, 2 runs (7 atoms): 17 s (1,024 k-points) and 27 s (2,304 k-points) on 16 vCPUs (AMD EPYC)."]}}